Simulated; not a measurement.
{"formula": "Mo3Mn8Ru", "space_group": "P3m1", "property": "altermagnetism and spin splitting", "method": {"name": "r²SCAN", "program": "dft", "known_error": "Its classing of a given order agreed with a second analysis for all 137 antiferromagnets in our tests, so it is as sure as the calculated order and structure."}, "notes": ["The remaining notes are on the crystal's structure and ground state.", "A non-collinear magnetic order, of which none was calculated, may be lower.", "r²SCAN can give a metal moments that are too large, or that the real one lacks, and can choose the wrong order."], "caution": "The crystal's structure or ground state is in some doubt; see the notes after the results.", "values": {"is_altermagnet": false, "largest_spin_moment_within_a_sphere_μB": 2.86}, "structure": {"cell": {"a": 4.842, "c": 7.804}, "sites": [["Mo", "1a", 0, 0, 0], ["Mo", "1a", 0, 0, 0.3532], ["Mo", "1b", "1/3", "2/3", 0.4971], ["Mn", "1c", "2/3", "1/3", 0.4266], ["Mn", "1c", "2/3", "1/3", 0.926], ["Mn", "3d", 0.4934, 0.5066, 0.1755], ["Mn", "3d", 0.8402, 0.1598, 0.678], ["Ru", "1b", "1/3", "2/3", 0.8561]], "relaxed_in": "r²SCAN", "starting_structure": "a calculated one from the Alexandria database"}, "ground_state": {"method": "r²SCAN", "program": "dft", "energy_above_hull_meV_per_atom": 143, "magnetic_order": "antiferromagnetic"}, "notes_on_the_results": {"notes": ["In the calculated order, spins are opposed in 2/3 of the Mn4–Mn4 pairs at 2.32 Å and in 2/3 of the Mn3–Mn3 pairs at 2.32 Å. An element's sites are numbered as they come in the structure. The real crystal's pattern can be another.", "It isn't an altermagnet, since a translation takes one spin's atoms to the other's, which makes the two spins' bands the same at every k-point. None of the orders that were searched is one.", "The remaining notes are on the crystal's structure and ground state.", "In its magnetic order, a distortion strains the crystal by up to 0.3% and shifts atoms by up to 0.06 Å, which is averaged out in the structure that is given."]}}